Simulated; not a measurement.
{"property": "migration barrier of a dopant or an impurity", "host": "GaSb", "host_structure": "zinc-blende", "guest": "P", "defect": "interstitial P", "charge": -1, "unpaired_electrons": 0, "choice_of_charge": "A rough first look in r²SCAN tried the charges +3, +1, 0 and −1, and set aside +3, for which it had no lowest form that held its carriers. This one was taken as the lowest of the rest over part of the gap. It needn't be the stable one at a given Fermi level.", "definition": "The highest point of the lowest path that was found on which the guest can travel without end in at least one direction, counted from the defect's lowest form (a form is a relaxed local minimum), at a fixed charge and spin. As for diffusion in equilibrium, the path needn't pass through that form, though a guest that starts there has to get out of it first. The guest may take a host atom's site while that atom stays beside it (within 3.3 Å for the lowest form, unless the path has a lower one, and about 4.7 Å on the way, or 0.3 Å more in the larger cell). It leaves out the energy to form the defect, and any trapping at others.", "method": "Plane-wave PAW DFT in our DFT code, on the host's r²SCAN lattice, with the supercell fixed and all atoms free. Forms were relaxed from many starts and joined by climbing-image elastic bands, in r²SCAN at 420 eV, in 64 sites with 2×2×2 k-points. The search then went on from its low forms and hops in 128 sites with one mean-value k-point. In all it took 85 relaxations and 51 bands in r²SCAN. r²SCAN's barrier is from single points on the deciding structures, at 520 eV with 2×2×2 k-points. HSE06's adds to each of those the change from r²SCAN to HSE06 in the 64-site cell, where both relaxed the forms and the bands. HSE06 had no search of its own. The barrier has no spin polarisation. Single points at 420 eV, with the searches' k-points, then tested the lowest form and the highest saddle against r²SCAN's triplet and, if that lay under 2.5 eV above, against a start with opposite spins. Warnings about magnetism can come from those. A charged cell has a uniform background, and no correction, which would nearly cancel in a barrier. There is no zero-point, thermal, spin–orbit or added dispersion term.", "known_errors": "Against measured barriers of interstitials, r²SCAN missed 13 in covalent semiconductors, mostly silicon, by 0.11 eV on average (at worst 0.75 too low); 5 of H, Li and He in TiO₂, SnO₂ and In₂O₃ by 0.42 eV on average (at worst 1.15 too low); and 10 loosely measured ones, most in nitrides, by 0.43 eV on average (at worst 1.15 too low). HSE06 did about as well. None was of a halogen or in HfO₂, ZrO₂ or Al₂O₃, and a measured barrier can include trapping or be along a harder direction. The search can miss a lower form or path. A second one, with other random starts and twice the effort, moved 3 of 97 barriers by over 0.1 eV. VASP, on the same structures, came within 0.02 eV of 18 r²SCAN barriers of closed-shell defects in hosts with a gap, on average, and 0.11 at worst.", "doubts": ["Some of these results are doubtful; see the notes after them."], "migration_barrier_eV": {"r2SCAN": 0.79, "HSE06": 0.85}, "r2SCAN_barrier_is_for_travel": "in all three dimensions", "directions": {"about": "These are r²SCAN's as relaxed, and those by extent count from form A. Directions and planes are in the conventional cell, and stand for their equivalents, which together may span more dimensions than one path does. All but the lowest had a lighter search, and so are upper bounds.", "r2SCAN_barriers_by_extent_of_travel_eV": {"in all three dimensions": 0.54}}, "path": {"about": "Structures and energies here are r²SCAN's as relaxed, before the final single points, and energies count from form A. A letter stands for all of a form's copies by symmetry, and a hop may be taken either way. Up to five of the lowest forms are listed, with those on the path. Other atoms than those named may lie well off their sites. A hop's end can differ from its form's energy, since with few k-points the copies do, and since nearly alike structures count as one form.", "forms": {"A": {"r2SCAN_energy_eV": 0.0, "is": "P between the sites. Nearest to the guest are 2 Ga at 2.28 to 2.35 Å and 1 Sb at 2.49 Å."}, "B": {"r2SCAN_energy_eV": 0.17, "is": "P between the sites. Nearest to the guest are 2 Ga at 2.27 to 2.45 Å and 1 Sb at 2.46 Å."}}, "hops": [{"hop": 1, "between": ["A", "A"], "largest_moves": "P by 1.7 Å", "r2SCAN_energies_along_it_eV": [0.06, 0.11, 0.46, 0.13, 0.16]}, {"hop": 2, "between": ["A", "A"], "largest_moves": "Sb by 1.6 Å", "r2SCAN_energies_along_it_eV": [0.08, 0.14, 0.32, 0.53, 0.33, 0.12, 0.06]}, {"hop": 3, "between": ["A", "A"], "largest_moves": "P by 0.8 Å", "r2SCAN_energies_along_it_eV": [0.0, 0.1, 0.21, 0.1, 0.0]}, {"hop": 4, "between": ["A", "B"], "largest_moves": "Ga by 1.5 Å and P by 0.8 Å", "r2SCAN_energies_along_it_eV": [0.0, 0.05, 0.17, 0.27, 0.39, 0.25, 0.17]}, {"hop": 5, "between": ["B", "B"], "largest_moves": "Ga by 0.9 Å and P by 0.8 Å", "r2SCAN_energies_along_it_eV": [0.17, 0.32, 0.54, 0.32, 0.17], "is_the_highest": true}], "a_sequence_of_hops_that_repeats": [1, 2, 3, 4, 5, 4], "at_the_highest_saddle": "Nearest to the guest are 1 Ga at 2.24 Å, 1 Ga at 2.47 Å and 2 Sb at 2.63 Å."}, "r2SCAN_as_relaxed_by_sites_in_the_supercell_eV": {"64": 0.79, "128": 0.54, "64, for the larger cell's form and saddle": 0.77}, "structures": {"about": "The cells are the host's r²SCAN ones. The atoms are those within 4.5 Å of the guest, in Å from it, as r²SCAN relaxed them. The saddle needn't lie beside the lowest form.", "space_group": "F-43m (216)", "conventional_cell_ang": [[6.132, 0.0, 0.0], [0.0, 6.132, 0.0], [0.0, 0.0, 6.132]], "supercell_ang": [[0.0, 12.265, 12.265], [12.265, 0.0, 12.265], [12.265, 12.265, 0.0]], "lowest_form": ["P 0.00 0.00 0.00", "Ga 2.08 -0.48 -0.81", "Ga -0.91 -0.68 2.06", "Sb 0.01 2.14 1.27", "Sb 0.58 -1.96 -2.45", "Ga -1.04 3.13 -0.89", "Sb -2.66 -2.04 0.66", "Sb -2.40 1.26 -2.26", "Ga -1.02 -3.43 -0.90", "Ga -0.94 -0.30 -3.85", "Ga -4.01 -0.30 -0.83", "Sb 3.67 -1.87 0.73", "Sb 0.62 -1.90 3.78", "Ga 2.25 2.91 2.23", "Sb 3.53 1.20 -2.31", "Sb -2.40 1.12 3.58"], "highest_saddle": ["P 0.00 0.00 0.00", "Ga 2.15 -0.46 0.46", "Ga 0.83 1.64 -1.64", "Sb -0.13 -2.22 -1.41", "Sb -0.14 1.41 2.22", "Ga -1.73 -0.60 -2.76", "Ga -1.73 2.76 0.60", "Sb -3.04 1.04 -1.04", "Sb 3.39 1.15 -1.15", "Ga -1.50 -3.55 0.40", "Ga -1.50 -0.40 3.55", "Sb -2.97 -1.96 1.96", "Sb -0.04 0.96 -4.07", "Sb -0.04 4.07 -0.96", "Sb 3.15 -2.12 2.12"]}, "notes_on_the_results": {"doubts": ["The final single points moved r²SCAN's barrier by +0.25 eV, so it depends on the k-points, or on which electronic state a run finds."]}, "warnings_in_any_run_including_those_set_aside": {"cutoff_below_recommended": "The cutoff of 420 eV is below the recommended 500 eV.", "lost_moment": "An atom or the cell lost its initial magnetic moment.", "neb_end_point": "The last end point has a residual force of 0.13 eV/Å, so the barrier from this end point is underestimated."}, "run_times": ["a first look at one charge, with several r²SCAN relaxations side by side, in our DFT code (65 atoms): 1,653 s on 16 vCPUs (AMD EPYC).", "a stretch of the search, which is many r²SCAN relaxations and elastic bands, in our DFT code, 6 runs (65 to 129 atoms): 3,463 to 6,546 s each on 16 vCPUs (AMD EPYC).", "r²SCAN single point, in our DFT code, 2 runs (65 atoms): 87 to 88 s each on 16 vCPUs (AMD EPYC).", "r²SCAN single point, at the higher cutoff and on the finer mesh, in our DFT code, 6 runs (129 atoms): 153 to 232 s each on 16 vCPUs (AMD EPYC).", "relaxations in r²SCAN and then in HSE06, in our DFT code, 2 runs (65 atoms): 463 to 504 s each on 16 vCPUs (AMD EPYC).", "elastic bands in r²SCAN and then in HSE06, with their ends' relaxations, in our DFT code, 4 runs (65 atoms): 786 to 1,265 s each on 32 vCPUs (AMD EPYC).", "HSE06 single point, in our DFT code (65 atoms): 340 s on 16 vCPUs (AMD EPYC).", "r²SCAN single points that test a closed shell against spin-polarised states, in our DFT code (129 atoms): 496 s on 16 vCPUs (AMD EPYC).", "r²SCAN and HSE06 single points that test a closed shell against spin-polarised states, in our DFT code, 2 runs (65 atoms): 2,096 to 2,515 s each on 16 vCPUs (AMD EPYC)."]}